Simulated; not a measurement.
{"formula": "IrBr3", "space_group": "C2/m", "property": "large polarons", "method": {"name": "r²SCAN+rVV10, by Fröhlich's model and Feynman's solution of it, from the band masses, the Born charges and the vibrations at Γ, with the response to a field in r²SCAN", "program": "dft", "known_error": "In our tests on six simple semiconductors and halides, the electrons' coupling lay within 20% of the value that follows from measurements in five (listed by Devreese, arXiv:cond-mat/0004497) and was half of it in CuCl (whose measured phonon we took from memory), and holes, edges of d or f bands and compounds of Pb, Bi or Po weren't tested."}, "notes": ["Spin–orbit coupling is left out. Where an edge is made of the levels of Ir or Br, other than s levels, it can change that carrier's mass severalfold, and the other values change with the mass.", "Masses are in electron masses, at the polar phonons' energy from each band edge, and α is the Fröhlich coupling. The model leaves out short-range forces, which can trap a carrier whatever its α.", "Here k is in the reciprocal vectors of the cell that is given.", "The remaining notes are on the crystal's structure and ground state.", "In our tests on compounds of Rh, Ir, Pd, Pt or Au with oxygen or a halogen, the gap in r²SCAN+rVV10 was typically 30 to 50% narrower than HSE06's, which may itself be too wide."], "values": {"electron_frohlich_coupling": 0.348, "electron_polaron_binding_meV": 7.0, "electron_polaron_mass_m_e": 1.1, "hole_frohlich_coupling": 0.395, "hole_polaron_binding_meV": 7.7, "hole_polaron_mass_m_e": 1.4, "mean_longitudinal_polar_phonon_meV": 20}, "structure": {"cell": {"a": 6.35, "b": 11.003, "c": 6.318, "beta": 108.43}, "sites": [["Ir", "4g", 0, 0.1666, 0], ["Br", "4i", 0.2229, 0, 0.2334], ["Br", "8j", 0.2473, 0.3252, 0.2315]], "relaxed_in": "r²SCAN+rVV10", "starting_structure": "a calculated one from the Materials Project"}, "ground_state": {"method": "r²SCAN+rVV10", "program": "dft", "energy_above_hull_meV_per_atom": 0, "magnetic_order": "none"}, "notes_on_the_results": {"notes": ["ε∞ is 5.46 and ε₀ is 5.87, and 1/ε∞ − 1/ε₀, as a mean over directions, is 0.0124. The longitudinal polar modes that screen most lie between 10 and 29 meV.", "Electrons, at a point near k = (0.16, 1, 0.35): the conductivity mass is 1.0, and α uses ⟨√m⟩² = 1.1. Summed over the polar modes, α is 0.35, and with a mean phonon of 20 meV the length √(ħ/2mω) is 13.1 Å. The polaron is bound by 7.0 meV, and its mass is 1.1. With the band's anisotropy, the coupling is taken to add to the polaron's mass as α = 0.40 would in a round band. By direction and band, the masses run from about 0.58 to 1.8 or more, so one mass stands for them only roughly. Another valley at a point near k = (0.29, 0, 0.2), 0.09 eV further from the gap, is left out.", "Holes, at the zone-boundary point k = (0, 1, 0): the conductivity mass is 1.3, and α uses ⟨√m⟩² = 1.4. Summed over the polar modes, α is 0.40, and with a mean phonon of 19 meV the length √(ħ/2mω) is 11.9 Å. The polaron is bound by 7.7 meV, and its mass is 1.4. Another valley at the zone-boundary point k = (0.5, 0.5, 0), 0.06 eV further from the gap, is left out."]}, "run_times": {"this_property": ["r²SCAN+rVV10 finite-difference Γ-point phonons with their ground state (8 atoms, 80 k-points): 30 s on 16 vCPUs (AMD EPYC).", "r²SCAN DFPT permittivity and Born charges with their ground state (8 atoms, 80 k-points, further k-points of its own for the field's response): 17 s on 16 vCPUs (AMD EPYC).", "r²SCAN+rVV10 single point with band energies, 2 runs (8 atoms, 45 k-points): 4 s (bands at 105 k-points) and 10 s (bands at 197 k-points) on 16 vCPUs.", "r²SCAN+rVV10 single point with band energies, 7 runs (8 atoms, 45 k-points): from 6 s (bands at 1 k-point) to 10 s (bands at 57 k-points) on 4 vCPUs (AMD EPYC), summing to 60 s.", "Together these used 20 vCPU-minutes."]}}